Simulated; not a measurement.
{"formula": "ScCoZn2", "space_group": "Cmcm", "property": "magnetic ordering temperature, exchange couplings and magnons", "method": {"name": "r²SCAN linear response, with a classical Monte Carlo", "program": "The DFT code and UppASD 6.0.2"}, "notes": ["The spins are turned slightly, with all the electrons free to relax, and the energy is mapped on E = −Σ J e·e over pairs of unit vectors, so a positive J favours parallel spins.", "The model leaves out anisotropy, which can hold a collinear order against a small gain.", "The Curie–Weiss temperature is much rougher than an ordering temperature, and can have the wrong sign where couplings compete.", "A coupling's neighbours are the number of such pairs that an atom of its first site has, on average.", "The remaining notes are on the crystal's structure and ground state.", "r²SCAN puts the magnetic metals Cr, Fe and Co too low in energy beside many of their compounds, so one that has been made can seem unstable, most of all where that element is among its competing phases.", "r²SCAN can give a metal moments that are too large, or that the real one lacks, and can choose the wrong order."], "caution": "Some of these results are doubtful; see the notes after them.", "structure": {"cell": {"a": 3.517, "b": 9.056, "c": 7.66}, "sites": [["Sc", "4c", 0, 0.0629, 0.25], ["Co", "4c", 0, 0.7787, 0.25], ["Zn", "8f", 0, 0.3544, 0.0426]], "relaxed_in": "r²SCAN", "starting_structure": "a calculated one from the Alexandria database"}, "values": {"neel_temperature_K": null, "mean_field_temperature_K": null, "curie_weiss_temperature_K": 397, "model_keeps_the_order": false, "magnon_bandwidth_meV": null, "mean_spins_with_what_they_induce_μB": {"Co": 0.87}, "chief_couplings": [{"pair": "Co–Co", "distance_Å": 3.52, "neighbours": 2, "spins": "parallel", "J_meV": 29.0}, {"pair": "Co–Co", "distance_Å": 4.25, "neighbours": 4, "spins": "opposed", "J_meV": -5.0}, {"pair": "Co–Co", "distance_Å": 4.86, "neighbours": 4, "spins": "opposed", "J_meV": 3.3}, {"pair": "Co–Co", "distance_Å": 5.54, "neighbours": 2, "spins": "parallel", "J_meV": 2.0}, {"pair": "Co–Co", "distance_Å": 6.34, "neighbours": 2, "spins": "parallel", "J_meV": 6.1}, {"pair": "Co–Co", "distance_Å": 7.25, "neighbours": 4, "spins": "parallel", "J_meV": 2.8}]}, "ground_state": {"method": "r²SCAN", "program": "dft", "energy_above_hull_meV_per_atom": 98, "magnetic_order": "antiferromagnetic"}, "notes_on_the_results": {"notes": ["With all its spins parallel, the crystal lies 8.8 meV per spin above this order in r²SCAN, which is far more than in the model. So its spins don't follow the model, and none of these values can be relied on.", "In this calculation it is a metal.", "All of one atom's couplings add up to: Co +93.3 meV. In such a sum each counts as positive where it favours this order. The model fades them out between 12 and 24 Å, and each sum is of the faded ones, though the chief couplings are given whole. In the model, parallel spins lie 4.7 meV per spin below this order, with the structure held.", "Cooled in UppASD, the model ends in another collinear order, 4.7 meV per spin below this order. That gain is 9.1% of the cooled state's energy. In that state the Co–Co pairs at 4.25 Å that are opposed in this order have a mean cosine of +1.00, and the Co–Co pairs at 4.86 Å that are opposed in this order have a mean cosine of +1.00.", "In a classical Monte Carlo (UppASD) the cooled state orders at 286 K, against 397 K in mean field. Since that state isn't the collinear order that was calculated, neither of its temperatures is given as a value. Couplings from small turns may not hold so far from the calculated order, so they suggest only that turning some spins would lower it. Moments this small change their size as they turn, which the model leaves out, so the temperatures may be wrong by a factor of two or more.", "The response is on a k-mesh of 500 points, with a smearing of 0.1 eV.", "A metal's distant couplings converge slowly. In our test on 142 metals of up to 16 atoms, by the force theorem, a k-mesh 1.5 times as fine, with the couplings faded out by 36 Å, changed the mean-field temperature by a median 1%. It changed those stiffnesses and magnon speeds that we would give as values by a median 3%, and one in ten by over 14%, and it reversed the order's stability against small turns in 9 of the metals."]}, "run_times": {"this_property": ["r²SCAN single point (16 atoms, 72 k-points, spin-polarised, light settings): 14 s on 4 vCPUs (AMD EPYC).", "r²SCAN single point with exchange couplings (16 atoms, 500 k-points, spin-polarised): 18 min on 16 vCPUs (Intel Xeon).", "UppASD, classical Heisenberg Monte Carlo temperature scan with the model's ground state (4 spins and 1,868 couplings per cell, supercells of some thousands of spins): 9.3 min on 2 vCPUs (AMD EPYC).", "Together these used 5.3 vCPU-hours."]}}